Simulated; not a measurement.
{"molecule": "HfBr2", "what": "The cross section and rate for the ionisation of hafnium dibromide by electrons, with its polarisability, in the gas", "formula": "Br2Hf", "about": "Each species is calculated as one molecule in vacuum, in its lowest form found. Molecules are chosen to fill series, and some have never been made.", "series": ["The ions of MBr2, in the gas", "The ions of HfBrX, in the gas", "The ions of HfX2, in the gas", "The ions of HfCpₙBr2, in the gas", "The ions of HfCp₂₋ₙBrₙ, in the gas", "The ions of HfClₙBr2, in the gas", "The ions of HfCl₂₋ₙBrₙ, in the gas", "The ions of HfBrₙ, in the gas", "The ions of HfBr₂₋ₙ(NMe2)ₙ, in the gas"], "method": {"structure": "The lowest form found of the neutral, a singlet, from starts that the learned potential OrbMol-v2 proposed. It was relaxed in ωB97X-D3(BJ), in PySCF.", "cross_section": "The binary-encounter-Bethe (BEB) model of Kim and Rudd (Phys. Rev. A 50, 3954), a formula with no fitted constant, on the binding and kinetic energies of Hartree–Fock orbitals from PySCF 2.15.1. Those are in def2-TZVP. The level with the largest share (94%) of the orbital that ωB97X-D3(BJ)'s ion lacks is moved to ωB97M-V's vertical ionisation energy, as is any that lies above that, and the others keep Hartree–Fock's energies, which are often too deep. The rates depend strongly on those levels, so they're rougher than the peak. It's the total over all the ions that a collision gives, but leaves out excitation followed by autoionisation. Orbitals of like energies are listed together. Atoms beyond Ne have that basis uncontracted, and SBKJC core potentials, after Huo and Kim (Chem. Phys. Lett. 319, 576). Ionisation from those cores is left out.", "on_G₀W₀'s_levels": "The same sum, on ωB97X-D3(BJ)'s orbitals in that basis, with their binding energies from PySCF's G₀W₀ (density-fitted, by analytic continuation), and with no level moved. Each estimates a band of the photoelectron spectrum, without spin–orbit coupling, though beyond about 20 eV a real band often breaks up into satellites. Levels that DFT puts deeper than 40 eV only keep DFT's energies, and are marked so. A level's make-up is Löwdin's, in the free atoms' orbitals. Each spin has levels of its own, which only roughly stand for the ion's multiplets.", "dipole_and_polarisability": "ωB97M-V without its VV10 term, in PySCF, with all electrons in x2c-TZVPPall and diffuse functions. The polarisability is the electronic part alone, from the dipole in small static fields."}, "checks_against_measurements": ["On 1 measured peak cross section of a transition metal's compound, BEB on Hartree–Fock's levels is off by 0.30 Å² (2.0%), but that is too few to judge. BEB on G₀W₀'s levels is off by 9.7%.", "The rates, and the cross sections away from the peak, aren't checked.", "On 23 measured first photoelectron bands of transition metals' compounds (mostly closed shells), G₀W₀ is off by a mean of 0.25 eV (2.6%) and at most 0.7 eV, which passes the limit of 5% that was set beforehand. Their deeper levels aren't checked.", "On 16 measured polarisabilities (of hydrides, halides, three metallocenes and OsO4), ωB97M-V is off by a mean of 0.31 Å³ (3.6%), which passes the limit of 6% that was set beforehand, as do its trends. It had no case like this one, so this counts as unchecked."], "doubts": ["Some of these results are doubtful; see the notes after them."], "vertical_ionisation_energy_eV": {"ωB97M-V": 8.16, "PBE0-D3(BJ)": 7.94, "r²SCAN-D4": 8.03, "B2GP-PLYP-D3(BJ)": 7.88, "CCSD(T)": 8.0}, "Hartree–Fock_orbitals_[binding_eV,kinetic_eV,electrons]": [[8.5, 23.0, 2, "moved to the ionisation energy"], [11.6, 17.2, 4], [11.9, 17.3, 4], [11.9, 20.8, 2], [13.8, 19.6, 2], [27.7, 14.1, 4], [45.7, 43.7, 4], [46.4, 42.9, 2], [82.7, 33.1, 2]], "BEB_cross_section_Å²": {"10 eV": 0.489, "12 eV": 1.13, "15 eV": 3.6, "20 eV": 6.99, "30 eV": 10.6, "50 eV": 12.7, "70 eV": 12.7, "100 eV": 11.8, "200 eV": 8.82, "500 eV": 4.95, "1000 eV": 2.95}, "its_peak": {"eV": 59, "Å²": 12.8}, "BEB_rate_coefficient_for_Maxwellian_electrons_m³_per_s": {"kT = 2 eV": {"value": 7.3e-16, "with_the_methods'_highest_and_lowest_ionisation_energies": [7.3e-16, 8.4e-16]}, "kT = 3 eV": {"value": 4.8e-15, "with_the_methods'_highest_and_lowest_ionisation_energies": [4.8e-15, 5.2e-15]}, "kT = 5 eV": {"value": 2.6e-14, "with_the_methods'_highest_and_lowest_ionisation_energies": [2.6e-14, 2.7e-14]}, "kT = 10 eV": {"value": 1.1e-13, "with_the_methods'_highest_and_lowest_ionisation_energies": [1.1e-13, 1.2e-13]}}, "on_G₀W₀'s_levels": {"G₀W₀_levels_[binding_eV,kinetic_eV,electrons,make-up]": [[7.8, 20.9, 2, "51% Hf 6s, 47% Hf 5d"], [11.2, 17.4, 4, "98% Br 4p"], [11.4, 21.4, 2, "97% Br 4p"], [11.5, 17.6, 4, "82% Br 4p"], [13.2, 19.9, 2, "77% Br 4p"], [23.5, 14.9, 2, "99% Br 4s"], [24.0, 13.7, 2, "81% Br 4s"], [42.6, 43.6, 6, "99% Hf 5p", "DFT's"], [75.0, 33.7, 2, "99% Hf 5s", "DFT's"]], "BEB_cross_section_Å²": {"8 eV": 0.0483, "10 eV": 0.672, "12 eV": 1.64, "15 eV": 4.37, "20 eV": 7.92, "30 eV": 11.7, "50 eV": 13.9, "70 eV": 13.8, "100 eV": 12.8, "200 eV": 9.46, "500 eV": 5.28, "1000 eV": 3.14}, "its_peak": {"eV": 58, "Å²": 14.0}, "BEB_rate_coefficient_for_Maxwellian_electrons_m³_per_s": {"kT = 2 eV": 9.6e-16, "kT = 3 eV": 6e-15, "kT = 5 eV": 3.1e-14, "kT = 10 eV": 1.3e-13}, "agreement": "Its first level, at 7.84 eV, is 3% below ωB97M-V's vertical ionisation energy without its spin–orbit shift. Its peak is 9% above that on Hartree–Fock's levels, and its rate at kT = 3 eV is 24% above theirs."}, "in_ωB97M-V": {"dipole_moment_D": 0.01, "mean_polarisability_Å³": 14.6}, "atoms_in_ωB97X-D3(BJ)_Å": "Hf 0.000 0.000 0.000; Br 2.303 -0.215 0.850; Br -2.307 0.204 -0.843", "notes_on_the_results": {"doubts": ["In ωB97M-V, HfBr2 is a mixture of spins (⟨S²⟩ is 0.19, against 0.00 for a pure singlet), and no energy is corrected for that."]}, "run_times": ["ωB97X-D3(BJ) relaxations of a neutral species, with its vibrations, and its single points in four functionals and with spin–orbit coupling, and its ions at that structure, its Hartree–Fock orbitals and its dipole in small fields, in PySCF (3 atoms): 837 s on 4 vCPUs (AMD EPYC).", "ωB97X-D3(BJ) single points of a neutral and its cation, with the neutral's Hartree–Fock orbitals and G0W0 levels, in PySCF (3 atoms): 98 s on 4 vCPUs (AMD EPYC)."]}